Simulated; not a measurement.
{"material": "amorphous SiO₂/largely crystalline HfO₂ with an oxide layer of 50% Eu and 50% Rb", "family": "dipole layers between amorphous silica and largely crystalline hafnia", "design": {"dopant": "Eu", "codopant": "Rb", "share": 50}, "added_cations_1e14_per_cm2": {"Eu": 3.63, "Rb": 3.63}, "method": "Learned potentials made this structure. NEP89 quenched the two films, and PET-MAD relaxed them, and then, with every mass set to 25 u, melted the middle of the stack at 5000 K, held it at 3200 K for 4.5 ps, cooled it to 1400 K in 9 ps and then to 100 K, and relaxed it. r²SCAN in VASP at 420 eV (PAW, Γ point, dipole correction) then relaxed it for up to 12 steps, towards 0.12 eV/Å. Atoms tagged 0 stayed where the potentials put them, and those tagged 2 moved as one body. A threshold shift is the vacuum step of a blank, which is the same stack with a layer of HfO₂, less this stack's. The learned potential is poor for open 4f shells, so it melted Y in place of Eu, and only the DFT relaxation tells the two apart. There Eu is trivalent, with its 4f electrons held in the core, so their levels are left out of the gap. Our DFT code has no PAW file of Eu, Gd or Yb with 4f in the core, so VASP calculated these cells. The undoped ones are our DFT code's.", "check_against_measurements": "This method missed its check: for six elements, differences between mean shifts were 0.32 V off, where 0.25 was allowed and predicting no change gives 0.44. That supports a large change's direction, and not its size. The other quantities are unchecked. No measured shift was compared for Eu. No measured shift was compared for Rb.", "limits": "There is no silicon channel, gate metal or fixed charge, and the layer was put at the interface by hand. The potentials have no explicit long-range electrostatics. PET-MAD's energies favour large dipoles more than r²SCAN's do, so it probably exaggerates differences between layers. The slab's free faces can set its gap. The melt's height is fixed by an assumed volume for each oxide, which the added thickness mostly repeats.", "note": "This is one small glass. Its step scatters from glass to glass by 0.6 to 1.2 V, depending on the layer, so only the mean of many is a prediction. A state's shares are of its weight inside VASP's PAW spheres, and another division would give other shares.", "zero_of_the_shifts": "The blank only adds HfO₂ to HfO₂, which should shift nothing, yet its vacuum step lies 0.26 ± 0.05 V from that of the stack with no layer, for an unknown cause. So the zero of these shifts is unsure by about that much, and those from the blank were mostly more negative than the measured ones.", "threshold_shift_of_all_cells_V": {"mean": -1.35, "standard_error": 0.097, "cells": 124, "mean_from_the_stack_with_no_layer": -1.085}, "r2SCAN": {"vacuum_step_hafnia_less_silica_eV": 0.004, "slab_gap_eV": 3.991, "highest_filled_state_shares": {"Si": 0.0, "O": 0.92, "Hf": 0.08, "Eu": 0.01, "Rb": 0.0}, "lowest_empty_state_shares": {"Si": 0.41, "O": 0.53, "Hf": 0.01, "Eu": 0.04, "Rb": 0.01}, "threshold_shift_V": -1.245, "largest_force_left_eV_per_angstrom": 0.218, "dopants": {"Eu": {"effective_coordination_number": 5.15, "oxygen_bond_angstrom": 2.275, "share_of_its_oxygens_on_Si": 0.42, "share_of_its_oxygens_on_Hf": 0.58}, "Rb": {"effective_coordination_number": 6.24, "oxygen_bond_angstrom": 3.029, "share_of_its_oxygens_on_Si": 0.67, "share_of_its_oxygens_on_Hf": 0.41}}, "Si_O_Si_bridges": 43, "oxygens_on_one_Si": 10, "O_O_bonds": 0}, "structure_from_the_learned_potentials": {"cell_angstrom": [10.5, 10.5, 29.0], "elements": "Si Si O O O O Si Si O Si Si Si O O Si O O O O O Si Si Si O Si Si O O Si Si O Si O O O O O Si Si O O O O O O O O O O O Si O Si O O O Si O O O Si O O O O O O O O Si Si O O O O O Hf Hf Hf O O O Hf O O O O O Hf O Hf O Hf O O O O Hf O O Hf O Hf Hf Hf O O Hf Hf O Hf O O O O O Hf O O O O O Hf Hf Hf O Hf O Hf O O O O O O Hf O O O O O Hf O Hf Eu Rb O O O Rb O O O O Eu Rb Eu O Eu Rb", "tags": "1110111010001000001010101001111100010000111001100100101001011110011001011121111112121222212121211222122211121122221211122121211222111122222211211111111111111111", "positions_angstrom": [[2.275, 0.095, 12.295], [8.101, 1.064, 8.982], [1.913, 5.74, 9.424], [2.651, 1.291, 7.039], [0.942, 9.961, 12.88], [8.468, 1.356, 12.5], [4.286, 8.477, 12.176], [8.625, 1.405, 5.929], [5.918, 8.824, 12.192], [2.862, 2.906, 6.969], [1.826, 6.92, 8.322], [10.411, 3.842, 5.88], [3.711, 7.201, 12.918], [6.499, 3.457, 7.203], [7.624, 4.631, 7.247], [4.256, 3.054, 6.048], [7.015, 5.874, 6.423], [8.949, 10.359, 5.507], [6.205, 6.404, 11.577], [7.37, 8.236, 5.381], [9.395, 2.004, 11.364], [3.783, 0.12, 7.076], [2.94, 4.505, 9.734], [3.461, 9.398, 6.045], [7.017, 7.773, 11.595], [7.291, 8.768, 8.587], [8.755, 1.414, 7.572], [7.272, 6.178, 14.513], [8.428, 7.297, 14.287], [7.681, 3.773, 9.952], [1.785, 4.05, 13.457], [5.376, 5.027, 11.438], [2.096, 7.242, 5.176], [6.136, 8.044, 7.697], [7.091, 1.838, 5.443], [4.691, 4.373, 12.696], [9.135, 4.276, 6.792], [0.604, 6.722, 5.663], [6.324, 7.329, 6.234], [3.176, 3.6, 8.428], [2.676, 1.646, 12.657], [0.354, 2.233, 11.999], [7.183, 2.309, 9.431], [7.843, 4.937, 8.81], [9.776, 2.42, 5.297], [7.52, 8.132, 10.081], [1.653, 8.333, 9.133], [1.421, 3.504, 6.462], [3.222, 7.095, 7.499], [9.058, 3.502, 10.758], [3.409, 7.758, 6.021], [8.639, 8.682, 7.628], [6.251, 6.046, 15.803], [4.869, 7.239, 5.512], [3.856, 8.38, 10.593], [10.0, 7.893, 5.398], [8.78, 8.806, 5.98], [2.244, 10.449, 10.646], [7.026, 10.352, 8.835], [6.557, 4.017, 11.048], [1.776, 2.967, 12.292], [7.159, 5.53, 17.056], [2.273, 3.618, 10.886], [5.224, 0.85, 6.852], [3.758, 9.966, 8.537], [8.319, 8.737, 15.025], [4.346, 5.156, 10.18], [0.204, 5.249, 5.043], [0.657, 6.54, 7.281], [2.865, 9.3, 9.7], [5.748, 2.313, 6.331], [9.297, 0.947, 10.083], [3.673, 6.467, 19.844], [5.061, 4.465, 18.352], [7.688, 2.543, 23.952], [7.322, 10.481, 17.145], [7.083, 4.603, 18.839], [3.99, 4.284, 19.978], [0.443, 6.868, 16.407], [7.437, 7.911, 19.279], [6.231, 2.516, 20.272], [2.438, 6.048, 23.946], [9.219, 7.468, 19.727], [10.13, 2.546, 23.895], [1.994, 7.83, 17.854], [7.69, 6.042, 23.947], [2.431, 9.547, 23.949], [10.084, 7.798, 21.938], [8.834, 7.795, 23.524], [0.516, 8.929, 15.853], [6.248, 9.543, 22.424], [0.514, 2.639, 20.014], [8.835, 0.792, 23.527], [0.839, 6.335, 20.254], [7.361, 4.29, 22.135], [5.523, 7.468, 15.981], [5.195, 0.81, 18.254], [3.582, 0.794, 23.525], [4.834, 0.793, 21.94], [7.363, 0.79, 22.139], [0.403, 4.577, 19.265], [4.834, 7.792, 21.938], [3.582, 7.796, 23.522], [3.584, 4.295, 23.526], [0.366, 0.693, 19.534], [3.575, 9.25, 20.434], [4.621, 8.236, 18.178], [0.998, 6.048, 22.419], [5.507, 7.9, 19.89], [6.16, 5.892, 20.322], [6.248, 6.042, 22.424], [7.362, 7.794, 22.137], [4.834, 4.293, 21.942], [10.085, 0.794, 21.939], [9.769, 7.96, 17.885], [10.131, 6.047, 23.892], [2.288, 7.921, 19.865], [2.347, 4.57, 18.737], [0.714, 9.295, 20.296], [2.112, 7.798, 22.13], [2.113, 0.797, 22.133], [0.38, 0.499, 17.494], [6.247, 2.54, 22.425], [4.132, 0.653, 19.922], [0.995, 9.547, 22.419], [7.84, 2.86, 18.228], [1.961, 9.742, 17.038], [10.126, 9.547, 23.894], [0.999, 2.546, 22.421], [2.437, 2.547, 23.95], [0.058, 5.127, 17.389], [6.096, 9.861, 20.308], [8.972, 0.191, 19.091], [4.952, 5.07, 15.608], [4.873, 9.543, 23.892], [8.835, 4.291, 23.522], [4.879, 2.543, 23.898], [4.88, 6.047, 23.898], [7.683, 9.543, 23.957], [2.113, 4.296, 22.135], [2.235, 6.183, 15.81], [7.119, 1.131, 18.958], [10.085, 4.292, 21.936], [9.22, 9.929, 16.867], [5.414, 9.574, 16.667], [0.728, 6.91, 11.97], [3.377, 2.459, 20.23], [9.854, 6.619, 14.653], [8.324, 7.735, 12.625], [8.776, 3.468, 15.535], [9.38, 0.762, 15.409], [8.9, 5.495, 19.52], [2.374, 0.315, 18.794], [3.65, 9.844, 12.772], [3.416, 5.43, 14.066], [5.587, 1.518, 12.085], [3.777, 6.245, 17.414], [3.468, 10.274, 16.001], [9.458, 10.25, 13.668], [2.569, 2.65, 16.592]]}, "structure_after_r2SCAN": {"cell_angstrom": [10.5, 10.5, 29.0], "elements": "Si Si O O O O Si Si O Si Si Si O O Si O O O O O Si Si Si O Si Si O O Si Si O Si O O O O O Si Si O O O O O O O O O O O Si O Si O O O Si O O O Si O O O O O O O O Si Si O O O O O Hf Hf Hf O O O Hf O O O O O Hf O Hf O Hf O O O O Hf O O Hf O Hf Hf Hf O O Hf Hf O Hf O O O O O Hf O O O O O Hf Hf Hf O Hf O Hf O O O O O O Hf O O O O O Hf O Hf Eu Rb O O O Rb O O O O Eu Rb Eu O Eu Rb", "tags": "1110111010001000001010101001111100010000111001100100101001011110011001011121111112121222212121211222122211121122221211122121211222111122222211211111111111111111", "positions_angstrom": [[2.211, 0.178, 12.288], [8.071, 1.086, 8.984], [1.871, 5.734, 9.406], [2.651, 1.291, 7.039], [0.905, 10.017, 12.899], [8.384, 1.333, 12.489], [4.209, 8.57, 12.153], [8.625, 1.405, 5.929], [5.831, 8.897, 12.135], [2.862, 2.906, 6.969], [1.826, 6.92, 8.322], [10.411, 3.842, 5.88], [3.611, 7.316, 12.904], [6.499, 3.457, 7.203], [7.624, 4.631, 7.247], [4.256, 3.054, 6.048], [7.015, 5.874, 6.423], [8.949, 10.359, 5.507], [6.146, 6.45, 11.563], [7.37, 8.236, 5.381], [9.314, 2.004, 11.383], [3.783, 0.12, 7.076], [2.892, 4.502, 9.738], [3.461, 9.398, 6.045], [6.933, 7.829, 11.594], [7.291, 8.768, 8.587], [8.755, 1.414, 7.572], [7.003, 6.327, 14.655], [8.113, 7.489, 14.396], [7.599, 3.786, 9.969], [1.61, 4.189, 13.354], [5.294, 5.079, 11.483], [2.096, 7.242, 5.176], [6.136, 8.044, 7.697], [7.091, 1.838, 5.443], [4.613, 4.509, 12.782], [9.135, 4.276, 6.792], [0.604, 6.722, 5.663], [6.324, 7.329, 6.234], [3.176, 3.6, 8.428], [2.591, 1.731, 12.67], [0.273, 2.25, 11.994], [7.137, 2.329, 9.405], [7.843, 4.937, 8.81], [9.776, 2.42, 5.297], [7.506, 8.142, 10.087], [1.624, 8.358, 9.086], [1.421, 3.504, 6.462], [3.222, 7.095, 7.499], [8.956, 3.512, 10.801], [3.409, 7.758, 6.021], [8.639, 8.682, 7.628], [5.907, 6.248, 15.896], [4.869, 7.239, 5.512], [3.777, 8.421, 10.583], [10.0, 7.893, 5.398], [8.78, 8.806, 5.98], [2.178, 10.498, 10.63], [7.026, 10.352, 8.835], [6.445, 4.041, 11.029], [1.669, 3.026, 12.272], [6.706, 5.902, 17.262], [2.19, 3.591, 10.838], [5.224, 0.85, 6.852], [3.758, 9.966, 8.537], [7.893, 8.926, 15.114], [4.261, 5.182, 10.224], [0.204, 5.249, 5.043], [0.657, 6.54, 7.281], [2.807, 9.348, 9.688], [5.748, 2.313, 6.331], [9.267, 0.982, 10.073], [3.257, 6.944, 19.871], [4.619, 4.821, 18.516], [7.252, 3.025, 23.984], [6.924, 10.872, 17.246], [6.64, 4.9, 19.039], [3.473, 4.744, 20.086], [0.146, 7.276, 16.495], [7.058, 8.42, 19.346], [5.962, 3.068, 20.307], [2.003, 6.53, 23.977], [8.79, 7.875, 19.786], [9.694, 3.028, 23.926], [1.648, 8.306, 17.88], [7.254, 6.524, 23.979], [1.996, 10.029, 23.981], [9.648, 8.281, 21.97], [8.399, 8.277, 23.556], [0.133, 9.358, 15.884], [5.812, 10.025, 22.456], [0.089, 3.093, 20.086], [8.4, 1.274, 23.558], [0.39, 6.788, 20.3], [6.925, 4.772, 22.167], [5.072, 7.642, 15.876], [4.806, 1.288, 18.316], [3.146, 1.276, 23.556], [4.398, 1.275, 21.972], [6.927, 1.273, 22.17], [-0.055, 5.013, 19.344], [4.399, 8.274, 21.97], [3.146, 8.278, 23.553], [3.149, 4.777, 23.558], [-0.014, 1.16, 19.569], [3.205, 9.628, 20.313], [4.392, 8.597, 18.134], [0.563, 6.53, 22.45], [5.107, 8.357, 19.922], [5.758, 6.392, 20.377], [5.812, 6.524, 22.455], [6.926, 8.276, 22.168], [4.398, 4.776, 21.973], [9.65, 1.276, 21.971], [9.424, 8.388, 17.969], [9.695, 6.529, 23.924], [1.826, 8.336, 19.909], [1.88, 5.014, 18.85], [0.362, 9.797, 20.346], [1.676, 8.28, 22.162], [1.678, 1.28, 22.165], [-0.041, 0.917, 17.547], [5.812, 3.022, 22.456], [3.73, 1.05, 19.954], [0.56, 10.03, 22.451], [7.469, 3.246, 18.256], [1.573, 10.213, 17.08], [9.69, 10.03, 23.926], [0.563, 3.028, 22.453], [2.001, 3.029, 23.982], [-0.354, 5.603, 17.483], [5.672, 10.345, 20.351], [8.59, 0.634, 19.152], [4.682, 5.172, 15.714], [4.437, 10.025, 23.924], [8.4, 4.774, 23.554], [4.443, 3.025, 23.93], [4.445, 6.529, 23.93], [7.248, 10.026, 23.989], [1.677, 4.778, 22.167], [1.881, 6.533, 15.835], [6.734, 1.543, 19.015], [9.649, 4.774, 21.968], [8.816, 10.311, 17.018], [5.12, 9.836, 16.544], [0.514, 7.029, 12.011], [3.024, 2.88, 20.259], [9.584, 6.93, 14.775], [8.15, 7.815, 12.712], [8.656, 3.786, 15.744], [8.919, 1.011, 15.461], [8.457, 5.905, 19.596], [1.98, 0.806, 18.807], [3.614, 9.958, 12.746], [3.184, 5.599, 14.128], [5.556, 1.702, 12.522], [3.44, 6.627, 17.475], [3.112, 10.67, 16.058], [9.396, 10.305, 13.844], [3.096, 2.966, 16.928]]}, "run_times": ["melt and quench of 2 cells with the learned potential PET-MAD, 64 runs (160 atoms): 1,997 to 6,272 s each on 4 vCPUs (AMD EPYC, Intel Xeon).", "r²SCAN relaxation in VASP, 124 runs (160 atoms): 859 to 5,820 s each on 16 vCPUs (AMD EPYC, Intel Xeon).", "HSE06 single point in VASP, 4 runs (160 atoms): 1,174 to 1,704 s each on 16 vCPUs (AMD EPYC).", "r²SCAN relaxation in VASP, with no result as it passed its time limit: 24,004 s on 16 vCPUs (AMD EPYC)."]}